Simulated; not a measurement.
{"property": "adsorption energy", "adsorbate": "SiMe3Cl", "adsorbate_name": "chlorotrimethylsilane", "adsorbate_formula": "C3H9ClSi", "surface": "bare MgO(100)", "series": ["Adsorption of trimethylsilyl compounds, Me3SiX, on bare MgO(100), changing the group X", "Adsorption of the methylchlorosilanes on bare MgO(100), changing the number of Cl", "Adsorption of SiMe3Cl on bare oxides, changing the oxide"], "definition": "The energy of the slab with one adsorbate, less those of the relaxed clean slab and the free adsorbate, so that a negative one means binding. It has no zero-point, thermal or spin–orbit term.", "method": "Plane-wave PAW DFT, with a dipole correction and Gaussian smearing of 0.01 eV, extrapolated to none. r²SCAN+rVV10 relaxed the slabs at a cutoff of 570 eV with the Γ point. rev-vdW-DF2, RPBE-D3, HSE06-D3 and ωB97M-V are self-consistent single points on those structures, at 510 eV (570 for ωB97M-V). D3 is the dftd3 library's, with zero damping for RPBE and Becke–Johnson damping for HSE06. The free adsorbate is in a box, at Γ, relaxed from a conformer that the learned potential OrbMol chose. The DFT code's cutoffs are the middle of a smooth edge, and its single points have its search for lower electronic states. The slab's runs have no spin, and that with the adsorbate was tested for a magnetic state.", "slab": "The slab was cut from the bulk crystal, with 3 planes, of which the lowest is held. Its back is bare and relaxed. Its cell has 48 Mg and 48 O, and one adsorbate on one side, which is 0.71 per nm².", "search": "The learned potential PET-MAD with D3 and another learned potential proposed poses from 240 starts and 48 further moves. DFT took a few steps in 12 trials, and went on to relax 6. The search was for the whole molecule, and didn't look for its reactions, whose products may lie much lower. Starts were put in contact, so a barrier may lie between the gas and a structure here.", "known_errors": "Against 25 measured energies of small molecules on bare MgO, TiO₂ and ZnO, r²SCAN+rVV10 passed our check. It missed them by 0.12 eV on average (20% of their mean), always binding too strongly, and changes between like cases by 0.08 eV (23%). The other methods' errors in the energies were 9% in rev-vdW-DF2, 17% in RPBE-D3, 24% in HSE06-D3 and 19% in ωB97M-V. None of those adsorbates had Cl or Si, so this case counts as unchecked. In 76 adsorptions of molecules on silicon and, less often, its oxide and nitride, mostly weak ones, the mean differences from our values corrected to CCSD(T) were 8% (0.05 eV) for r²SCAN+rVV10, 10% for rev-vdW-DF2, 12% for ωB97M-V, 15% for RPBE-D3 and 17% for HSE06-D3. In 70 random cases, two searches that were at least as thorough as this one differed by over 0.05 eV in five (by up to 1.2 eV, or about 50%), and in a sixth only one of them found a minimum with the molecule whole. So a lower structure is missed in a few per cent or more. In 25 cases, 1.3 to 2 times the area moved the energy by 0.02 eV on average (1%), and 0.19 at most. In 27 cases on nine crystalline faces, a slab half as thick again moved it by 0.01 eV on average (1%) and 0.08 at most, but on rutile TiO₂(110) the thickness moved it by up to 0.3 eV (12%).", "adsorption_energy_eV": {"r²SCAN+rVV10": -0.5, "rev-vdW-DF2": -0.38, "RPBE-D3": -0.61, "HSE06-D3": -0.74, "ωB97M-V": -0.53}, "agreement": "The 5 functionals agree on the sign. They span 0.36 eV, or 72% of r²SCAN+rVV10's value.", "lower_product_from_another_start": {"about": "So in r²SCAN+rVV10 the whole adsorbate is at best metastable. The barrier to this wasn't calculated and may be high, and other products may lie lower.", "binding": "It is split into C3H9Si (bonded to the surface's O) and Cl (bonded to the surface's Mg). Within the adsorbate 1 Si–Cl bond opened. Within the slab 1 Mg–O bond opened.", "energy_from_the_same_zero_eV": {"r²SCAN+rVV10": -0.95, "rev-vdW-DF2": -0.69, "RPBE-D3": -1.17, "HSE06-D3": -1.32, "ωB97M-V": -1.02}}, "log10_of_the_desorption_rate_per_s": {"about": "Only an estimate, which takes the binding energy for the barrier. Its prefactor of 1e16 per second is assumed, and could be off by two or three powers of ten. Each 0.1 eV of error in the energy is about another, and r²SCAN+rVV10 mostly binds too strongly, so the true rate is probably higher, and may lie outside the range. A reaction may come first.", "150 °C": {"r²SCAN+rVV10": 10, "range_over_the_functionals": [7, 11]}, "300 °C": {"r²SCAN+rVV10": 12, "range_over_the_functionals": [9, 13]}}, "in_r²SCAN+rVV10": {"geometry": {"about": "A bond here is a distance within 0.4 Å of the sum of two covalent radii, or 0.3 Å with H.", "binding": "Its Cl is bonded to 1 Mg of the surface.", "bonds_to_the_surface": {"adsorbate Cl (which had bonds to 1 Si) to surface Mg (which had bonds to 5 O)": {"ang": [2.82], "bond_index_ICOBI": [0.07]}}, "height_of_its_lowest_Cl_over_the_outermost_Mg_and_O_ang": 2.85, "its_most_changed_bonds_free_and_adsorbed_ang": {"Si–Cl": [[2.081, 2.1]]}, "largest_move_in_the_slab_but_for_H_ang": {"Mg": 0.06}, "shortest_distance_to_its_periodic_images_ang": 7.97}, "parts_of_the_energy_eV": {"straining_the_slab": 0.03, "straining_the_adsorbate": 0.05, "joining_the_two_in_those_shapes": -0.58}, "rVV10's_term_within_the_whole_eV": -0.3, "bader_charges_e": {"net_on_the_adsorbate's_atoms": -0.05, "at_its_closest_bonds_before_and_after": {"adsorbate Cl (which had bonds to 1 Si)": [-0.81, -0.83], "surface Mg (which had bonds to 5 O)": [1.74, 1.75]}}, "dipole_of_the_free_adsorbate_debye": 2.26, "shift_of_the_vacuum_level_on_adsorption_eV": -0.4, "other_relaxed_structures": [{"binding": "Its Cl is near enough to the surface's Mg for a long or partial bond.", "closest_bonds": ["adsorbate Cl (which had bonds to 1 Si) to surface Mg (which had bonds to 5 O), 2.91 Å"], "energy_from_the_same_zero_eV": -0.47}], "structure": {"about": "In Å, from the slab's nearest atom, with z along the outward normal.", "cell_ang": [[11.866, 0.0, 0.0], [0.0, 11.866, 0.0], [0.0, 0.0, 25.0]], "adsorbate": ["Si 1.52 -0.94 3.81", "C 1.72 -2.77 3.54", "H 0.95 -3.32 4.09", "H 1.62 -3.03 2.48", "H 2.70 -3.12 3.89", "C -0.07 -0.28 3.11", "H -0.84 -0.25 3.88", "H 0.06 0.74 2.73", "H -0.46 -0.91 2.30", "C 1.69 -0.50 5.61", "H 1.59 0.57 5.76", "H 0.90 -0.99 6.20", "H 2.65 -0.82 6.01", "Cl 3.12 0.04 2.87"], "nearest_atoms_of_the_slab": ["Mg 0.00 0.00 0.00", "O -1.49 -1.49 0.05", "Mg 2.97 -0.01 0.06", "O 1.48 -4.46 0.05", "Mg 2.97 -2.97 0.00", "O 1.47 -1.50 0.05", "Mg 0.00 -2.98 -0.01", "O 1.47 1.48 0.04", "O -1.49 1.48 0.04", "O 4.45 1.48 0.04", "O 4.46 -1.50 0.03", "Mg 0.00 2.96 0.00", "Mg -2.97 -0.01 0.00"]}}, "orbital_levels_from_the_vacuum_eV": {"about": "A thin slab's edges differ from a thick crystal's, and may be those of either face. An empty level within 1.2 eV of the vacuum is left out.", "r²SCAN+rVV10": {"clean_slab_over_the_whole_zone": {"highest_filled": -5.45, "lowest_empty": -1.36}, "free_adsorbate": {"highest_filled": -7.3}, "with_the_adsorbate_on_the_mesh": {"highest_filled": -5.04, "shares_of_those_on_the_adsorbate": [0.0]}}, "HSE06": {"clean_slab_over_the_whole_zone": {"highest_filled": -6.1, "lowest_empty": -1.22}, "free_adsorbate": {"highest_filled": -7.95}, "with_the_adsorbate_on_the_mesh": {"highest_filled": -5.72, "shares_of_those_on_the_adsorbate": [0.0]}}}, "runs_below": "They are those on the slab with its adsorbate, and any that ran out of memory. The references' had like inputs, and are left out with their warnings. The first steps were stopped after six on purpose, which the DFT code can call a failure.", "run_times": ["relaxations with a learned potential, and not DFT (110 atoms): 29 s on one shared H100.", "search for poses with the learned potential PET-MAD-S 1.6.0 and D3 (110 atoms): 1,270 s on 16 vCPUs (AMD EPYC).", "r²SCAN+rVV10 first steps from several poses in the DFT code, 4 runs (110 atoms): 198 to 582 s each on 8 vCPUs (AMD EPYC).", "r²SCAN+rVV10 relaxation, 5 runs (110 atoms): 32 to 300 s each on 8 vCPUs (AMD EPYC).", "r²SCAN+rVV10 single point, 3 runs (110 atoms): 131 to 196 s each on 8 vCPUs (AMD EPYC).", "rev-vdW-DF2 and RPBE single points, 2 runs (110 atoms): 49 to 60 s each on 8 vCPUs (AMD EPYC).", "HSE06 single point (110 atoms): 18 s on one H200.", "ωB97M-V single point (110 atoms): 23 s on one H100.", "HSE06 single point (110 atoms): 13 s on one H100.", "ωB97M-V single point (110 atoms): 28 s on one H200."]}